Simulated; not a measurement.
{"formula": "PdSiSe", "space_group": "Pca2_1", "property": "band gap under pressure", "method": {"name": "r²SCAN, from cells of slightly less and more volume with the shape and atoms relaxed, at 0 K", "program": "dft", "known_error": "In our tests of r²SCAN on nine mostly stiff crystals without moments, the gap's dE/d ln V was on average 1.0 eV from the measured one and its dE/dP 7 meV per GPa, though a soft crystal's error per GPa can be many times that."}, "caution": "The crystal's structure or ground state is in some doubt; see the notes after the results.", "structure": {"cell": {"a": 5.959, "b": 6.101, "c": 5.897}, "sites": [["Pd", "4a", 0.0182, 0.2305, 0], ["Si", "4a", 0.109, 0.1248, 0.3851], ["Se", "4a", 0.1157, 0.6405, 0.1052]], "relaxed_in": "r²SCAN", "starting_structure": "a calculated one from the Alexandria database"}, "values": {"gap_slope_with_pressure_meV_per_GPa": 27.9, "gap_slope_with_log_volume_eV": -3.21, "least_direct_gap_slope_with_log_volume_eV": -3.89, "hydrostatic_bulk_modulus_GPa": 115}, "ground_state": {"method": "r²SCAN", "program": "dft", "energy_above_hull_meV_per_atom": 137, "band_gap_eV": 0.24, "magnetic_order": "none"}, "notes_on_the_results": {"notes": ["With 1% less and more volume (steps of 0.01 in ln V), and the shape and atoms relaxed, the pressure changes by +1.18 and −1.12 GPa, which is a bulk modulus of 115 GPa. Each 1% of volume changes a by 0.30%, b by 0.38% and c by 0.32%.", "The r²SCAN gap changes by +32 meV when squeezed and by −32 meV when stretched, so dE/d ln V is −3.21 eV and dE/dP is 27.9 meV per GPa.", "The least direct gap changes by +39 meV when squeezed and by −39 meV when stretched, so its dE/d ln V is −3.89 eV and its dE/dP is 33.8 meV per GPa.", "The remaining notes are on the crystal's structure and ground state.", "In r²SCAN, a gap as narrow as this crystal's is often half the real one, or less."]}, "run_times": {"this_property": ["r²SCAN relaxation in a fixed cell, 8 runs (12 atoms, 200 k-points): from 9 s (1 step) to 22 s (4 steps) on 16 vCPUs (AMD EPYC), summing to 1.9 min.", "r²SCAN single point with band energies, 3 runs (12 atoms, 120 k-points): from 12 s (bands at 142 k-points) to 16 s (bands at 131 k-points) on 16 vCPUs (AMD EPYC), summing to 42 s.", "Together these used 41 vCPU-minutes."]}}